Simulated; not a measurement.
{"series": "A free film of a compound in the phase wurtzite (P6₃mc) with (0001) faces, 7 layers of cations thick, in a 2×2 cell, at its crystal's own lattice, with 3 × (OH⁻ added on the polarisation's positive face and H⁺ added on its negative one) in the cell", "what_changes": "the compound", "about": "These values are gathered from the members' own records, and the series may have further members that aren't given here. A pair of members is compared in the methods that have both. The methods disagree on it if two put it in opposite orders, each by more than any stated margin, and it's otherwise too close to tell if one is within that margin. Signs are counted likewise. A percentage is null where the mean size is within the margin. Agreement between methods doesn't show that they're right.", "quantities": [{"quantity": "the mean surface energy of its two faces, against free H2O at 0 K, in J/m²", "methods_and_checks": ["Single points, in VASP unless another code is named, on r²SCAN+rVV10 structures that the learned potential PET-MAD searched, at 0 K with static nuclei. One-shot HSE06 is HSE06's energy and levels on r²SCAN+rVV10's orbitals, without self-consistency. It hasn't been checked against measurements. A search with twice the effort, from another seed, found a lower form, by over 0.02 J/m², in 3 of 34 films with an ending or moved ions that keep their phase. The largest gain was 0.09 J/m², or 8% of their mean surface energy. The records give the forms so found, but a film with no such start may have missed as much."], "members": [{"member": "AlN", "note": "The bare film that its change counts from is only metastable, 0.32 J/m² over one that has left the phase, in r²SCAN+rVV10.", "r²SCAN+rVV10": -0.037, "r²SCAN": -0.145, "PBEsol": -0.105, "LDA": -0.22, "one-shot HSE06": -0.03}, {"member": "GaN", "r²SCAN+rVV10": 0.319, "r²SCAN": 0.189, "PBEsol": 0.241, "LDA": 0.16, "one-shot HSE06": 0.292}], "agreement": {"margin": 0.02, "all methods": {"on_each_member's_sign": {"agree": 2, "disagree": 0}, "on_each_pair's_order": {"agree": 1, "disagree": 0}}, "r²SCAN against r²SCAN+rVV10": {"on_each_member's_sign": {"agree": 2, "disagree": 0}, "on_each_pair's_order": {"agree": 1, "disagree": 0}, "mean_difference": -0.119, "mean_absolute_difference_as_percent_of_the_mean_size": 66.9, "mean_absolute_difference_in_changes_between_members_as_percent_of_their_mean_size": 6.2}, "PBEsol against r²SCAN+rVV10": {"on_each_member's_sign": {"agree": 2, "disagree": 0}, "on_each_pair's_order": {"agree": 1, "disagree": 0}, "mean_difference": -0.073, "mean_absolute_difference_as_percent_of_the_mean_size": 41.0, "mean_absolute_difference_in_changes_between_members_as_percent_of_their_mean_size": 2.8}, "LDA against r²SCAN+rVV10": {"on_each_member's_sign": {"agree": 2, "disagree": 0}, "on_each_pair's_order": {"agree": 1, "disagree": 0}, "mean_difference": -0.171, "mean_absolute_difference_as_percent_of_the_mean_size": 96.1, "mean_absolute_difference_in_changes_between_members_as_percent_of_their_mean_size": 6.7}, "one-shot HSE06 against r²SCAN+rVV10": {"on_each_member's_sign": {"agree": 2, "disagree": 0}, "on_each_pair's_order": {"agree": 1, "disagree": 0}, "mean_difference": -0.01, "mean_absolute_difference_as_percent_of_the_mean_size": 9.6, "mean_absolute_difference_in_changes_between_members_as_percent_of_their_mean_size": 9.6}}}, {"quantity": "the film's energy over the compound's usual crystal, against free H2O at 0 K, in meV per cation", "methods_and_checks": ["Single points, in VASP unless another code is named, on r²SCAN+rVV10 structures that the learned potential PET-MAD searched, at 0 K with static nuclei. One-shot HSE06 is HSE06's energy and levels on r²SCAN+rVV10's orbitals, without self-consistency. It hasn't been checked against measurements. A search with twice the effort, from another seed, found a lower form, by over 0.02 J/m², in 3 of 34 films with an ending or moved ions that keep their phase. The largest gain was 0.09 J/m², or 8% of their mean surface energy. The records give the forms so found, but a film with no such start may have missed as much."], "members": [{"member": "AlN", "note": "The bare film that its change counts from is only metastable, 0.32 J/m² over one that has left the phase, in r²SCAN+rVV10.", "r²SCAN+rVV10": -5.4, "r²SCAN": -21.6, "PBEsol": -15.7, "LDA": -32.8, "one-shot HSE06": -4.5}, {"member": "GaN", "r²SCAN+rVV10": 50.0, "r²SCAN": 29.6, "PBEsol": 37.8, "LDA": 25.1, "one-shot HSE06": 45.7}], "agreement": {"margin": 3.0, "all methods": {"on_each_member's_sign": {"agree": 2, "disagree": 0}, "on_each_pair's_order": {"agree": 1, "disagree": 0}}, "r²SCAN against r²SCAN+rVV10": {"on_each_member's_sign": {"agree": 2, "disagree": 0}, "on_each_pair's_order": {"agree": 1, "disagree": 0}, "mean_difference": -18.3, "mean_absolute_difference_as_percent_of_the_mean_size": 66.1, "mean_absolute_difference_in_changes_between_members_as_percent_of_their_mean_size": 7.6}, "PBEsol against r²SCAN+rVV10": {"on_each_member's_sign": {"agree": 2, "disagree": 0}, "on_each_pair's_order": {"agree": 1, "disagree": 0}, "mean_difference": -11.2, "mean_absolute_difference_as_percent_of_the_mean_size": 40.6, "mean_absolute_difference_in_changes_between_members_as_percent_of_their_mean_size": 3.4}, "LDA against r²SCAN+rVV10": {"on_each_member's_sign": {"agree": 2, "disagree": 0}, "on_each_pair's_order": {"agree": 1, "disagree": 0}, "mean_difference": -26.1, "mean_absolute_difference_as_percent_of_the_mean_size": 94.4, "mean_absolute_difference_in_changes_between_members_as_percent_of_their_mean_size": 4.5}, "one-shot HSE06 against r²SCAN+rVV10": {"on_each_member's_sign": {"agree": 2, "disagree": 0}, "on_each_pair's_order": {"agree": 1, "disagree": 0}, "mean_difference": -1.7, "mean_absolute_difference_as_percent_of_the_mean_size": 9.4, "mean_absolute_difference_in_changes_between_members_as_percent_of_their_mean_size": 9.4}}}, {"quantity": "the film's gap, in eV", "methods_and_checks": ["Single points, in VASP unless another code is named, on r²SCAN+rVV10 structures that the learned potential PET-MAD searched, at 0 K with static nuclei. One-shot HSE06 is HSE06's energy and levels on r²SCAN+rVV10's orbitals, without self-consistency. The crystals' ionisation energies in HSE06, one-shot or self-consistent, against 9 from photoemission on oxides and GaN: 7% off on average (our mark is 10%), and 3 are too large in size; the changes between them are 71% off (mark 50%), and 24 of 27 go the right way. This missed our marks. A search with twice the effort, from another seed, found a lower form, by over 0.02 J/m², in 3 of 34 films with an ending or moved ions that keep their phase. The largest gain was 0.09 J/m², or 8% of their mean surface energy. The records give the forms so found, but a film with no such start may have missed as much. With hydrogen on the faces, the levels depend on which of several nearly tied arrangements is lowest. In 33 of our first 94 watered films with several forms, those within 0.1 eV of each other differed by over 0.5 eV in the vacuum's step, and by up to 1.9 eV, or 30% of an ionisation energy. One-shot gaps are wider than self-consistent ones by 10% in TiO2, 32% in CeO2, and within 5% of them in our other compounds that had both."], "members": [{"member": "AlN", "note": "The bare film that its change counts from is only metastable, 0.32 J/m² over one that has left the phase, in r²SCAN+rVV10.", "r²SCAN+rVV10": 2.7, "one-shot HSE06": 3.32}, {"member": "GaN", "r²SCAN+rVV10": 2.2, "one-shot HSE06": 3.07}], "agreement": {"margin": 0.05, "one-shot HSE06 against r²SCAN+rVV10": {"on_each_member's_sign": {"agree": 2, "disagree": 0}, "on_each_pair's_order": {"agree": 1, "disagree": 0}, "mean_difference": 0.745, "mean_absolute_difference_as_percent_of_the_mean_size": 30.4, "mean_absolute_difference_in_changes_between_members_as_percent_of_their_mean_size": 50.0}}}, {"quantity": "the crystal's ionisation energy through the film's faces, as their mean, in eV", "methods_and_checks": ["Single points, in VASP unless another code is named, on r²SCAN+rVV10 structures that the learned potential PET-MAD searched, at 0 K with static nuclei. One-shot HSE06 is HSE06's energy and levels on r²SCAN+rVV10's orbitals, without self-consistency. The crystals' ionisation energies in HSE06, one-shot or self-consistent, against 9 from photoemission on oxides and GaN: 7% off on average (our mark is 10%), and 3 are too large in size; the changes between them are 71% off (mark 50%), and 24 of 27 go the right way. This missed our marks. A search with twice the effort, from another seed, found a lower form, by over 0.02 J/m², in 3 of 34 films with an ending or moved ions that keep their phase. The largest gain was 0.09 J/m², or 8% of their mean surface energy. The records give the forms so found, but a film with no such start may have missed as much. With hydrogen on the faces, the levels depend on which of several nearly tied arrangements is lowest. In 33 of our first 94 watered films with several forms, those within 0.1 eV of each other differed by over 0.5 eV in the vacuum's step, and by up to 1.9 eV, or 30% of an ionisation energy. One-shot gaps are wider than self-consistent ones by 10% in TiO2, 32% in CeO2, and within 5% of them in our other compounds that had both."], "members": [{"member": "AlN", "note": "The bare film that its change counts from is only metastable, 0.32 J/m² over one that has left the phase, in r²SCAN+rVV10.", "r²SCAN+rVV10": 5.06, "one-shot HSE06": 5.63}, {"member": "GaN", "r²SCAN+rVV10": 4.71, "one-shot HSE06": 5.26}], "agreement": {"margin": 0.05, "one-shot HSE06 against r²SCAN+rVV10": {"on_each_member's_sign": {"agree": 2, "disagree": 0}, "on_each_pair's_order": {"agree": 1, "disagree": 0}, "mean_difference": 0.56, "mean_absolute_difference_as_percent_of_the_mean_size": 11.5, "mean_absolute_difference_in_changes_between_members_as_percent_of_their_mean_size": 5.7}}}, {"quantity": "the energy of the change from the bare film, against free H2O at 0 K, in eV for each pair of charges", "methods_and_checks": ["Single points, in VASP unless another code is named, on r²SCAN+rVV10 structures that the learned potential PET-MAD searched, at 0 K with static nuclei. One-shot HSE06 is HSE06's energy and levels on r²SCAN+rVV10's orbitals, without self-consistency. It hasn't been checked against measurements. A search with twice the effort, from another seed, found a lower form, by over 0.02 J/m², in 3 of 34 films with an ending or moved ions that keep their phase. The largest gain was 0.09 J/m², or 8% of their mean surface energy. The records give the forms so found, but a film with no such start may have missed as much."], "members": [{"member": "AlN", "note": "The bare film that its change counts from is only metastable, 0.32 J/m² over one that has left the phase, in r²SCAN+rVV10.", "r²SCAN+rVV10": -5.67, "r²SCAN": -5.583, "PBEsol": -5.219, "LDA": -5.514}, {"member": "GaN", "r²SCAN+rVV10": -4.699, "r²SCAN": -4.584, "PBEsol": -4.194, "LDA": -4.508}], "agreement": {"margin": 0.03, "all methods": {"on_each_member's_sign": {"agree": 2, "disagree": 0}, "on_each_pair's_order": {"agree": 1, "disagree": 0}}, "r²SCAN against r²SCAN+rVV10": {"on_each_member's_sign": {"agree": 2, "disagree": 0}, "on_each_pair's_order": {"agree": 1, "disagree": 0}, "mean_difference": 0.101, "mean_absolute_difference_as_percent_of_the_mean_size": 1.9, "mean_absolute_difference_in_changes_between_members_as_percent_of_their_mean_size": 2.9}, "PBEsol against r²SCAN+rVV10": {"on_each_member's_sign": {"agree": 2, "disagree": 0}, "on_each_pair's_order": {"agree": 1, "disagree": 0}, "mean_difference": 0.478, "mean_absolute_difference_as_percent_of_the_mean_size": 9.2, "mean_absolute_difference_in_changes_between_members_as_percent_of_their_mean_size": 5.6}, "LDA against r²SCAN+rVV10": {"on_each_member's_sign": {"agree": 2, "disagree": 0}, "on_each_pair's_order": {"agree": 1, "disagree": 0}, "mean_difference": 0.173, "mean_absolute_difference_as_percent_of_the_mean_size": 3.3, "mean_absolute_difference_in_changes_between_members_as_percent_of_their_mean_size": 3.6}}}, {"quantity": "the mean surface stress, in N/m", "methods_and_checks": ["Single points, in VASP unless another code is named, on r²SCAN+rVV10 structures that the learned potential PET-MAD searched, at 0 K with static nuclei. One-shot HSE06 is HSE06's energy and levels on r²SCAN+rVV10's orbitals, without self-consistency. It hasn't been checked against measurements. A search with twice the effort, from another seed, found a lower form, by over 0.02 J/m², in 3 of 34 films with an ending or moved ions that keep their phase. The largest gain was 0.09 J/m², or 8% of their mean surface energy. The records give the forms so found, but a film with no such start may have missed as much."], "members": [{"member": "AlN", "note": "The bare film that its change counts from is only metastable, 0.32 J/m² over one that has left the phase, in r²SCAN+rVV10.", "r²SCAN+rVV10": 2.98}, {"member": "GaN", "r²SCAN+rVV10": 1.63}]}, {"quantity": "the vacuum's level beside the polarisation's negative face, over that beside its positive one, in eV", "methods_and_checks": ["Single points, in VASP unless another code is named, on r²SCAN+rVV10 structures that the learned potential PET-MAD searched, at 0 K with static nuclei. One-shot HSE06 is HSE06's energy and levels on r²SCAN+rVV10's orbitals, without self-consistency. It hasn't been checked against measurements. A search with twice the effort, from another seed, found a lower form, by over 0.02 J/m², in 3 of 34 films with an ending or moved ions that keep their phase. The largest gain was 0.09 J/m², or 8% of their mean surface energy. The records give the forms so found, but a film with no such start may have missed as much. With hydrogen on the faces, the levels depend on which of several nearly tied arrangements is lowest. In 33 of our first 94 watered films with several forms, those within 0.1 eV of each other differed by over 0.5 eV in the vacuum's step, and by up to 1.9 eV, or 30% of an ionisation energy."], "members": [{"member": "AlN", "note": "The bare film that its change counts from is only metastable, 0.32 J/m² over one that has left the phase, in r²SCAN+rVV10.", "r²SCAN+rVV10": -1.87, "r²SCAN": -1.88, "PBEsol": -1.82, "LDA": -1.81}, {"member": "GaN", "r²SCAN+rVV10": -0.96, "r²SCAN": -0.97, "PBEsol": -0.94, "LDA": -0.94}], "agreement": {"margin": 0.05, "all methods": {"on_each_member's_sign": {"agree": 2, "disagree": 0}, "on_each_pair's_order": {"agree": 1, "disagree": 0}}, "r²SCAN against r²SCAN+rVV10": {"on_each_member's_sign": {"agree": 2, "disagree": 0}, "on_each_pair's_order": {"agree": 1, "disagree": 0}, "mean_difference": -0.01, "mean_absolute_difference_as_percent_of_the_mean_size": 0.7, "mean_absolute_difference_in_changes_between_members_as_percent_of_their_mean_size": 0.0}, "PBEsol against r²SCAN+rVV10": {"on_each_member's_sign": {"agree": 2, "disagree": 0}, "on_each_pair's_order": {"agree": 1, "disagree": 0}, "mean_difference": 0.035, "mean_absolute_difference_as_percent_of_the_mean_size": 2.5, "mean_absolute_difference_in_changes_between_members_as_percent_of_their_mean_size": 3.3}, "LDA against r²SCAN+rVV10": {"on_each_member's_sign": {"agree": 2, "disagree": 0}, "on_each_pair's_order": {"agree": 1, "disagree": 0}, "mean_difference": 0.04, "mean_absolute_difference_as_percent_of_the_mean_size": 2.8, "mean_absolute_difference_in_changes_between_members_as_percent_of_their_mean_size": 4.4}}}, {"quantity": "the polar shift in the film's middle, as a percentage of the crystal's", "methods_and_checks": ["Single points, in VASP unless another code is named, on r²SCAN+rVV10 structures that the learned potential PET-MAD searched, at 0 K with static nuclei. One-shot HSE06 is HSE06's energy and levels on r²SCAN+rVV10's orbitals, without self-consistency. It hasn't been checked against measurements. A search with twice the effort, from another seed, found a lower form, by over 0.02 J/m², in 3 of 34 films with an ending or moved ions that keep their phase. The largest gain was 0.09 J/m², or 8% of their mean surface energy. The records give the forms so found, but a film with no such start may have missed as much. With hydrogen on the faces, the levels depend on which of several nearly tied arrangements is lowest. In 33 of our first 94 watered films with several forms, those within 0.1 eV of each other differed by over 0.5 eV in the vacuum's step, and by up to 1.9 eV, or 30% of an ionisation energy."], "members": [{"member": "AlN", "note": "The bare film that its change counts from is only metastable, 0.32 J/m² over one that has left the phase, in r²SCAN+rVV10.", "r²SCAN+rVV10": 105.0}, {"member": "GaN", "r²SCAN+rVV10": 101.0}]}]}